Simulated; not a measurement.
{"material": "Hg₀.₃₁₂₅Mg₀.₆₈₇₅S₀.₅Te₀.₅/In₀.₂₅Al₀.₇₅As₀.₁₈₇₅Sb₀.₈₁₂₅ on InAs(110)", "family": "junctions between semiconductors of different families", "design": {"substrate": "InAs", "face": "110", "first": "Hg0.3125Mg0.6875S0.5Te0.5", "second": "In0.25Al0.75As0.1875Sb0.8125"}, "junction": "Hg₀.₃₁₂₅Mg₀.₆₈₇₅S₀.₅Te₀.₅/In₀.₂₅Al₀.₇₅As₀.₁₈₇₅Sb₀.₈₁₂₅ on InAs(110)", "substrate": "InAs", "face": "110", "method": "VASP. Each layer is strained to the substrate's lattice and relaxed in r²SCAN+rVV10. Its band edges are HSE06's, plus the shift that spin–orbit coupling gives the valence edge in r²SCAN. A superlattice of the two, relaxed in r²SCAN, lines them up. An alloy's conduction edge is the centre of its lowest unfolded valley. Its valence edge comes from the centre of its cell's three top levels, split again by the standard three-band formula, with its parents' calculated splitting under this strain and the cell's own strength of spin–orbit coupling.", "check_against_measurements": {"summary": "Against 14 measured junctions between families, the barrier for holes missed by 0.38 eV on average and by up to 0.75. Ten have germanium or its tin alloy as one side, six of them from one laboratory, and all ten steps came out too large in size. Only two join a III–V to a II–VI, and both came out about 0.2 eV too small. The other two, with silicon and copper chloride, came out 0.6 eV too small, and silicon-rich layers were left out of these rules after that was seen. Ten were measured on (001), where the offset depends on the interface's make-up, and all were calculated on (110). Barriers for electrons missed by 0.34 on average, their changes were no better than predicting none, and the gaps weren't scored.", "properties": {"barrier for holes": {"bar": "missed, with values 0.38 eV off on average against a bar of 0.34, though its error in a change is 0.17 where predicting no change has 0.49", "least_change_taken_as_resolved": "0.65 eV"}}, "failed": {"barrier for electrons": "an error in a change of 0.34 eV, against a bar of 0.17 and 0.33 for predicting no change"}}, "limits": "The atoms are at rest and the interfaces abrupt. Each layer is taken as coherent and uniform, whether or not it could be grown so. This method's gaps are mostly too small, by up to about 0.3 eV in cubic III–V compounds, 0.5 in cubic II–VI ones and 0.9 in ZnO, so it can close a narrow gap that is really open. Real interfaces between families mix and dope each other, which is left out. Against the centre of the top levels in cells of 256 atoms, in r²SCAN without spin–orbit coupling, an alloy's valence edge was mostly within 0.04 eV, but up to 0.12 too low in alloys of very unlike anions, whose highest, partly localised level lay up to 0.18 above it. The small cell also mixes the valleys, so the conduction edge can lie 0.3 eV above the cell's lowest level, and is then uncertain by about 0.1.", "definition": "A barrier is the step in energy that a carrier meets in passing from the first layer into the second, as the mean of the superlattice's two interfaces. For electrons it is the second layer's conduction edge less the first's, and for holes the first layer's valence edge less the second's.", "barriers_eV": {"HSE06": {"electrons": 0.636, "holes": -0.954}, "HSE06 with spin–orbit coupling": {"electrons": 0.636, "holes": -0.976}}, "alignment_as_calculated": "of type II, with electrons in the first layer and holes in the second, whose edges lie 0.65 eV apart (within the method's error of touching), though its smaller barrier is near enough to zero for the method's error to change the type", "first_layer": {"material": "Hg0.3125Mg0.6875S0.5Te0.5", "cell": "one special quasirandom structure of 32 atoms", "unstrained_a_by_Vegards_law_A": 6.104, "mean_strain_in_plane_percent": -0.29, "strain_along_growth_axis_percent": 0.08, "mean_tensile_stress_in_plane_GPa": 0.1, "mean_bond_lengths_A": {"Hg–S": 2.614, "Hg–Te": 2.797, "Mg–S": 2.471, "Mg–Te": 2.774}, "band_gap_eV": {"HSE06": 1.774, "HSE06 with spin–orbit coupling": 1.622}, "HSE06_valleys_above_conduction_edge_eV": {"Γ": [0.0], "L": [1.23, 1.22, 1.19, 1.12], "X": [1.52, 1.53, 1.48], "Δ": [1.64, 1.66, 1.57]}, "splitting_of_top_two_valence_bands_from_its_parents_under_this_strain_eV": 0.02, "small_cells_own_highest_level_above_the_valence_edge_eV": 0.148, "structure_before_relaxing": {"cell_A": [[8.607, 0.0, 0.0], [0.0, 12.172, 0.0], [0.0, 0.0, 8.648]], "symbols": ["Hg", "Te", "Hg", "S", "Mg", "Te", "Hg", "S", "Mg", "Te", "Mg", "Te", "Mg", "S", "Mg", "S", "Mg", "Te", "Mg", "Te", "Mg", "S", "Hg", "S", "Hg", "S", "Mg", "Te", "Mg", "S", "Mg", "Te"], "positions_A": [[0.0, 0.0, 1.081], [0.0, 1.522, 3.243], [2.152, 3.043, 3.243], [2.152, 4.564, 1.081], [0.0, 0.0, 5.405], [0.0, 1.522, 7.567], [2.152, 3.043, 7.567], [2.152, 4.564, 5.405], [0.0, 6.086, 1.081], [0.0, 7.608, 3.243], [2.152, 9.129, 3.243], [2.152, 10.65, 1.081], [0.0, 6.086, 5.405], [0.0, 7.608, 7.567], [2.152, 9.129, 7.567], [2.152, 10.65, 5.405], [4.303, 0.0, 1.081], [4.303, 1.522, 3.243], [6.455, 3.043, 3.243], [6.455, 4.564, 1.081], [4.303, 0.0, 5.405], [4.303, 1.522, 7.567], [6.455, 3.043, 7.567], [6.455, 4.564, 5.405], [4.303, 6.086, 1.081], [4.303, 7.608, 3.243], [6.455, 9.129, 3.243], [6.455, 10.65, 1.081], [4.303, 6.086, 5.405], [4.303, 7.608, 7.567], [6.455, 9.129, 7.567], [6.455, 10.65, 5.405]]}, "structure_after_relaxing": {"cell_A": [[8.607, 0.0, 0.0], [0.0, 12.172, 0.0], [0.0, 0.0, 8.639]], "symbols": ["Hg", "Te", "Hg", "S", "Mg", "Te", "Hg", "S", "Mg", "Te", "Mg", "Te", "Mg", "S", "Mg", "S", "Mg", "Te", "Mg", "Te", "Mg", "S", "Hg", "S", "Hg", "S", "Mg", "Te", "Mg", "S", "Mg", "Te"], "positions_A": [[-0.051, -0.136, 1.163], [-0.025, 1.613, 3.358], [2.148, 3.365, 3.226], [2.17, 4.749, 1.013], [0.229, -0.284, 5.358], [0.044, 1.491, 7.484], [2.171, 3.28, 7.526], [2.186, 4.802, 5.44], [0.227, 6.201, 0.867], [0.059, 7.537, 3.289], [2.353, 9.095, 3.454], [2.272, 10.487, 1.043], [0.003, 5.965, 5.582], [0.068, 7.557, 7.471], [2.18, 8.923, 7.371], [2.253, 10.527, 5.464], [4.273, 0.222, 0.861], [4.307, 1.583, 3.288], [6.424, 3.314, 3.508], [6.514, 4.66, 1.059], [4.127, -0.008, 5.586], [4.183, 1.564, 7.47], [6.313, 3.008, 7.422], [6.411, 4.773, 5.45], [4.253, 6.274, 1.047], [4.233, 7.521, 3.382], [6.251, 8.878, 3.277], [6.27, 10.464, 1.018], [4.298, 6.088, 5.418], [4.266, 7.576, 7.403], [6.463, 8.739, 7.493], [6.412, 10.58, 5.435]]}}, "second_layer": {"material": "In0.25Al0.75As0.1875Sb0.8125", "cell": "one special quasirandom structure of 32 atoms", "unstrained_a_by_Vegards_law_A": 6.164, "mean_strain_in_plane_percent": -1.27, "strain_along_growth_axis_percent": 0.71, "mean_tensile_stress_in_plane_GPa": -1.4, "mean_bond_lengths_A": {"Al–As": 2.495, "Al–Sb": 2.654, "In–As": 2.64, "In–Sb": 2.779}, "band_gap_eV": {"HSE06": 1.456, "HSE06 with spin–orbit coupling": 1.282}, "HSE06_valleys_above_conduction_edge_eV": {"X": [0.18, 0.14, 0.0], "Δ": [0.19, 0.17, 0.03], "L": [0.29, 0.29, 0.12, 0.12], "Γ": [0.17]}, "splitting_of_top_two_valence_bands_from_its_parents_under_this_strain_eV": 0.101, "small_cells_own_highest_level_above_the_valence_edge_eV": -0.007, "structure_before_relaxing": {"cell_A": [[8.607, 0.0, 0.0], [0.0, 12.172, 0.0], [0.0, 0.0, 8.784]], "symbols": ["In", "As", "In", "Sb", "Al", "Sb", "In", "Sb", "Al", "As", "In", "Sb", "Al", "Sb", "Al", "Sb", "Al", "Sb", "Al", "Sb", "Al", "Sb", "Al", "Sb", "Al", "Sb", "Al", "Sb", "Al", "Sb", "Al", "As"], "positions_A": [[0.0, 0.0, 1.098], [0.0, 1.522, 3.294], [2.152, 3.043, 3.294], [2.152, 4.564, 1.098], [0.0, 0.0, 5.49], [0.0, 1.522, 7.686], [2.152, 3.043, 7.686], [2.152, 4.564, 5.49], [0.0, 6.086, 1.098], [0.0, 7.608, 3.294], [2.152, 9.129, 3.294], [2.152, 10.65, 1.098], [0.0, 6.086, 5.49], [0.0, 7.608, 7.686], [2.152, 9.129, 7.686], [2.152, 10.65, 5.49], [4.303, 0.0, 1.098], [4.303, 1.522, 3.294], [6.455, 3.043, 3.294], [6.455, 4.564, 1.098], [4.303, 0.0, 5.49], [4.303, 1.522, 7.686], [6.455, 3.043, 7.686], [6.455, 4.564, 5.49], [4.303, 6.086, 1.098], [4.303, 7.608, 3.294], [6.455, 9.129, 3.294], [6.455, 10.65, 1.098], [4.303, 6.086, 5.49], [4.303, 7.608, 7.686], [6.455, 9.129, 7.686], [6.455, 10.65, 5.49]]}, "structure_after_relaxing": {"cell_A": [[8.607, 0.0, 0.0], [0.0, 12.172, 0.0], [0.0, 0.0, 8.779]], "symbols": ["In", "As", "In", "Sb", "Al", "Sb", "In", "Sb", "Al", "As", "In", "Sb", "Al", "Sb", "Al", "Sb", "Al", "Sb", "Al", "Sb", "Al", "Sb", "Al", "Sb", "Al", "Sb", "Al", "Sb", "Al", "Sb", "Al", "As"], "positions_A": [[-0.054, 0.074, 1.182], [-0.114, 1.477, 3.415], [2.072, 2.958, 3.33], [2.114, 4.711, 1.147], [-0.141, -0.023, 5.396], [-0.104, 1.494, 7.572], [2.155, 3.079, 7.661], [2.117, 4.734, 5.449], [-0.071, 6.228, 1.202], [-0.131, 7.582, 3.314], [2.068, 9.046, 3.312], [2.197, 10.643, 1.041], [-0.06, 6.21, 5.391], [-0.033, 7.632, 7.668], [2.14, 9.14, 7.652], [2.123, 10.728, 5.531], [4.358, -0.038, 1.098], [4.401, 1.408, 3.311], [6.54, 2.971, 3.318], [6.493, 4.528, 1.138], [4.454, -0.132, 5.476], [4.419, 1.432, 7.658], [6.463, 3.104, 7.677], [6.479, 4.552, 5.463], [4.365, 6.115, 1.1], [4.42, 7.567, 3.315], [6.544, 9.124, 3.405], [6.412, 10.503, 1.119], [4.346, 6.095, 5.483], [4.34, 7.634, 7.653], [6.474, 9.229, 7.548], [6.499, 10.602, 5.442]]}}, "superlattice_before_relaxing": {"cell_A": [[8.607, 0.0, 0.0], [0.0, 12.172, 0.0], [0.0, 0.0, 34.836]], "symbols": ["Hg", "Te", "Hg", "S", "Mg", "Te", "Hg", "S", "Mg", "Te", "Mg", "Te", "Mg", "S", "Mg", "S", "Mg", "Te", "Mg", "Te", "Mg", "S", "Hg", "S", "Hg", "S", "Mg", "Te", "Mg", "S", "Mg", "Te", "Hg", "Te", "Hg", "S", "Mg", "Te", "Hg", "S", "Mg", "Te", "Mg", "Te", "Mg", "S", "Mg", "S", "Mg", "Te", "Mg", "Te", "Mg", "S", "Hg", "S", "Hg", "S", "Mg", "Te", "Mg", "S", "Mg", "Te", "In", "As", "In", "Sb", "Al", "Sb", "In", "Sb", "Al", "As", "In", "Sb", "Al", "Sb", "Al", "Sb", "Al", "Sb", "Al", "Sb", "Al", "Sb", "Al", "Sb", "Al", "Sb", "Al", "Sb", "Al", "Sb", "Al", "As", "In", "As", "In", "Sb", "Al", "Sb", "In", "Sb", "Al", "As", "In", "Sb", "Al", "Sb", "Al", "Sb", "Al", "Sb", "Al", "Sb", "Al", "Sb", "Al", "Sb", "Al", "Sb", "Al", "Sb", "Al", "Sb", "Al", "As"], "positions_A": [[8.556, 12.036, 1.163], [8.582, 1.613, 3.358], [2.148, 3.365, 3.226], [2.17, 4.749, 1.013], [0.229, 11.888, 5.358], [0.044, 1.491, 7.484], [2.171, 3.28, 7.526], [2.186, 4.802, 5.44], [0.227, 6.201, 0.867], [0.059, 7.537, 3.289], [2.353, 9.095, 3.454], [2.272, 10.487, 1.043], [0.003, 5.965, 5.582], [0.068, 7.557, 7.471], [2.18, 8.923, 7.371], [2.253, 10.527, 5.464], [4.273, 0.222, 0.861], [4.307, 1.583, 3.288], [6.424, 3.314, 3.508], [6.514, 4.66, 1.059], [4.127, 12.164, 5.586], [4.183, 1.564, 7.47], [6.313, 3.008, 7.422], [6.411, 4.773, 5.45], [4.253, 6.274, 1.047], [4.233, 7.521, 3.382], [6.251, 8.878, 3.277], [6.27, 10.464, 1.018], [4.298, 6.088, 5.418], [4.266, 7.576, 7.403], [6.463, 8.739, 7.493], [6.412, 10.58, 5.435], [8.556, 12.036, 9.802], [8.582, 1.613, 11.997], [2.148, 3.365, 11.865], [2.17, 4.749, 9.652], [0.229, 11.888, 13.997], [0.044, 1.491, 16.123], [2.171, 3.28, 16.165], [2.186, 4.802, 14.079], [0.227, 6.201, 9.506], [0.059, 7.537, 11.928], [2.353, 9.095, 12.093], [2.272, 10.487, 9.682], [0.003, 5.965, 14.221], [0.068, 7.557, 16.11], [2.18, 8.923, 16.01], [2.253, 10.527, 14.103], [4.273, 0.222, 9.5], [4.307, 1.583, 11.927], [6.424, 3.314, 12.147], [6.514, 4.66, 9.698], [4.127, 12.164, 14.225], [4.183, 1.564, 16.109], [6.313, 3.008, 16.061], [6.411, 4.773, 14.089], [4.253, 6.274, 9.686], [4.233, 7.521, 12.021], [6.251, 8.878, 11.916], [6.27, 10.464, 9.657], [4.298, 6.088, 14.057], [4.266, 7.576, 16.042], [6.463, 8.739, 16.132], [6.412, 10.58, 14.074], [8.553, 0.074, 18.46], [8.493, 1.477, 20.693], [2.072, 2.958, 20.608], [2.114, 4.711, 18.425], [8.466, 12.149, 22.674], [8.503, 1.494, 24.85], [2.155, 3.079, 24.939], [2.117, 4.734, 22.727], [8.536, 6.228, 18.481], [8.476, 7.582, 20.592], [2.068, 9.046, 20.59], [2.197, 10.643, 18.319], [8.547, 6.21, 22.669], [8.574, 7.632, 24.946], [2.14, 9.14, 24.93], [2.123, 10.728, 22.809], [4.358, 12.134, 18.376], [4.401, 1.408, 20.589], [6.54, 2.971, 20.596], [6.493, 4.528, 18.416], [4.454, 12.04, 22.754], [4.419, 1.432, 24.936], [6.463, 3.104, 24.955], [6.479, 4.552, 22.741], [4.365, 6.115, 18.378], [4.42, 7.567, 20.593], [6.544, 9.124, 20.683], [6.412, 10.503, 18.397], [4.346, 6.095, 22.761], [4.34, 7.634, 24.931], [6.474, 9.229, 24.826], [6.499, 10.602, 22.72], [8.553, 0.074, 27.239], [8.493, 1.477, 29.472], [2.072, 2.958, 29.387], [2.114, 4.711, 27.204], [8.466, 12.149, 31.453], [8.503, 1.494, 33.629], [2.155, 3.079, 33.718], [2.117, 4.734, 31.506], [8.536, 6.228, 27.26], [8.476, 7.582, 29.371], [2.068, 9.046, 29.369], [2.197, 10.643, 27.098], [8.547, 6.21, 31.448], [8.574, 7.632, 33.725], [2.14, 9.14, 33.709], [2.123, 10.728, 31.588], [4.358, 12.134, 27.155], [4.401, 1.408, 29.368], [6.54, 2.971, 29.376], [6.493, 4.528, 27.195], [4.454, 12.04, 31.533], [4.419, 1.432, 33.715], [6.463, 3.104, 33.734], [6.479, 4.552, 31.52], [4.365, 6.115, 27.157], [4.42, 7.567, 29.372], [6.544, 9.124, 29.462], [6.412, 10.503, 27.176], [4.346, 6.095, 31.54], [4.34, 7.634, 33.71], [6.474, 9.229, 33.605], [6.499, 10.602, 31.499]]}, "superlattice_after_relaxing": {"cell_A": [[8.607, 0.0, 0.0], [0.0, 12.172, 0.0], [0.0, 0.0, 34.836]], "symbols": ["Hg", "Te", "Hg", "S", "Mg", "Te", "Hg", "S", "Mg", "Te", "Mg", "Te", "Mg", "S", "Mg", "S", "Mg", "Te", "Mg", "Te", "Mg", "S", "Hg", "S", "Hg", "S", "Mg", "Te", "Mg", "S", "Mg", "Te", "Hg", "Te", "Hg", "S", "Mg", "Te", "Hg", "S", "Mg", "Te", "Mg", "Te", "Mg", "S", "Mg", "S", "Mg", "Te", "Mg", "Te", "Mg", "S", "Hg", "S", "Hg", "S", "Mg", "Te", "Mg", "S", "Mg", "Te", "In", "As", "In", "Sb", "Al", "Sb", "In", "Sb", "Al", "As", "In", "Sb", "Al", "Sb", "Al", "Sb", "Al", "Sb", "Al", "Sb", "Al", "Sb", "Al", "Sb", "Al", "Sb", "Al", "Sb", "Al", "Sb", "Al", "As", "In", "As", "In", "Sb", "Al", "Sb", "In", "Sb", "Al", "As", "In", "Sb", "Al", "Sb", "Al", "Sb", "Al", "Sb", "Al", "Sb", "Al", "Sb", "Al", "Sb", "Al", "Sb", "Al", "Sb", "Al", "Sb", "Al", "As"], "positions_A": [[8.576, 12.28, 0.933], [8.58, 1.468, 3.407], [2.145, 3.214, 3.297], [2.216, 4.595, 1.082], [0.218, 11.706, 5.373], [0.047, 1.31, 7.504], [2.175, 3.099, 7.573], [2.2, 4.656, 5.515], [0.224, 5.985, 0.982], [0.074, 7.354, 3.377], [2.374, 8.888, 3.503], [2.178, 10.468, 1.173], [0.009, 5.786, 5.664], [0.06, 7.382, 7.556], [2.165, 8.743, 7.408], [2.24, 10.341, 5.502], [4.316, 0.037, 1.132], [4.308, 1.44, 3.501], [6.43, 3.167, 3.566], [6.457, 4.534, 1.116], [4.113, 11.958, 5.736], [4.196, 1.381, 7.599], [6.321, 2.843, 7.474], [6.413, 4.622, 5.509], [4.243, 6.383, 0.897], [4.257, 7.349, 3.424], [6.27, 8.684, 3.241], [6.408, 10.426, 1.045], [4.302, 5.948, 5.478], [4.267, 7.422, 7.465], [6.466, 8.575, 7.524], [6.402, 10.384, 5.421], [8.569, 11.884, 9.845], [8.576, 1.434, 12.054], [2.143, 3.2, 11.903], [2.161, 4.588, 9.699], [0.216, 11.68, 14.043], [0.015, 1.439, 16.019], [2.196, 3.205, 16.278], [2.194, 4.665, 14.078], [0.223, 6.05, 9.612], [0.057, 7.389, 12.043], [2.369, 8.918, 12.101], [2.28, 10.322, 9.713], [0.0, 5.773, 14.316], [0.015, 7.404, 16.308], [2.154, 8.806, 16.092], [2.247, 10.32, 14.124], [4.281, 0.064, 9.639], [4.299, 1.407, 12.078], [6.416, 3.152, 12.222], [6.522, 4.484, 9.769], [4.104, 11.966, 14.368], [4.255, 1.35, 16.278], [6.32, 3.064, 16.318], [6.403, 4.65, 14.125], [4.26, 6.094, 9.74], [4.249, 7.37, 12.087], [6.252, 8.731, 11.947], [6.28, 10.305, 9.688], [4.296, 5.93, 14.106], [4.284, 7.383, 16.23], [6.45, 8.688, 16.302], [6.387, 10.382, 14.142], [8.569, 0.054, 18.47], [8.483, 1.607, 20.61], [2.09, 3.051, 20.607], [2.138, 4.829, 18.434], [8.46, 12.307, 22.617], [8.5, 1.651, 24.792], [2.151, 3.236, 24.926], [2.107, 4.872, 22.69], [8.579, 6.352, 18.389], [8.479, 7.757, 20.48], [2.084, 9.234, 20.518], [2.217, 10.669, 18.149], [8.547, 6.365, 22.55], [8.575, 7.777, 24.841], [2.138, 9.29, 24.868], [2.119, 10.889, 22.756], [4.321, 12.242, 18.188], [4.411, 1.507, 20.435], [6.523, 3.107, 20.568], [6.468, 4.733, 18.443], [4.453, 12.193, 22.653], [4.416, 1.592, 24.837], [6.462, 3.259, 24.916], [6.481, 4.697, 22.697], [4.326, 6.27, 18.276], [4.42, 7.724, 20.5], [6.53, 9.314, 20.659], [6.364, 10.571, 18.353], [4.34, 6.23, 22.659], [4.333, 7.778, 24.832], [6.469, 9.37, 24.783], [6.497, 10.757, 22.703], [8.553, 0.214, 27.168], [8.49, 1.65, 29.378], [2.083, 3.114, 29.395], [2.115, 4.867, 27.193], [8.466, 12.345, 31.359], [8.522, 1.649, 33.564], [2.206, 3.205, 33.768], [2.097, 4.879, 31.54], [8.54, 6.386, 27.16], [8.478, 7.75, 29.254], [2.074, 9.21, 29.35], [2.201, 10.783, 27.049], [8.552, 6.398, 31.324], [8.574, 7.722, 33.605], [2.069, 9.291, 33.637], [2.114, 10.929, 31.556], [4.352, 12.289, 27.055], [4.406, 1.562, 29.269], [6.535, 3.138, 29.329], [6.488, 4.696, 27.145], [4.449, 12.229, 31.453], [4.421, 1.539, 33.664], [6.43, 3.195, 33.687], [6.506, 4.7, 31.493], [4.358, 6.279, 27.07], [4.42, 7.715, 29.293], [6.542, 9.285, 29.407], [6.401, 10.655, 27.121], [4.345, 6.201, 31.432], [4.294, 7.879, 33.478], [6.507, 9.34, 33.478], [6.503, 10.788, 31.431]]}, "run_times": ["r²SCAN+rVV10 relaxation of a strained layer in VASP, 2 runs (32 atoms): 2,413 to 6,576 s each on 16 vCPUs (AMD EPYC).", "r²SCAN and HSE06 levels of a strained layer in VASP, 2 runs (32 atoms): 1,396 to 1,456 s each on 16 vCPUs (AMD EPYC, Intel Xeon).", "r²SCAN levels of a strained layer, without and with spin–orbit coupling, in VASP, 2 runs (32 atoms): 505 to 731 s each on 16 vCPUs (AMD EPYC).", "r²SCAN relaxation of the superlattice in VASP, 3 runs (128 atoms): 4,318 to 6,180 s each on 60 vCPUs (AMD EPYC)."]}